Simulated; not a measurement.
{"formula": "Y6CuAl2", "space_group": "P4_2/mnm", "property": "plasma frequency and Fermi velocity", "method": {"name": "r²SCAN", "program": "The DFT code and BoltzTraP2 26.3.1", "known_error": "In our tests on 28 metals, its plasma frequencies missed the measured ones by 13% in the median and were mostly too high, most of all in the magnets Fe and FeSn, at 1.7 and 2.6 times the measured."}, "notes": ["BoltzTraP2 interpolated the bands from 324 irreducible k-points. The sums over the Fermi surface are at 300 K, without spin–orbit coupling. The plasma frequency is Drude's, unscreened. All electrons are taken to have one mean free path λ, which isn't calculated. Correlations that make electrons heavier are left out."], "structure": {"cell": {"a": 9.742, "c": 4.987}, "sites": [["Y", "4f", 0.3837, 0.3837, 0], ["Y", "8i", 0.0281, 0.3028, 0], ["Cu", "2a", 0, 0, 0], ["Al", "4g", 0.293, 0.707, 0]], "relaxed_in": "r²SCAN", "starting_structure": "a calculated one from the Alexandria database"}, "values": {"plasma_frequency_eV": 1.92, "rms_fermi_velocity_1e5_m_per_s": 1.98, "resistivity_times_mean_free_path_1e-16_ohm_m2": 29.4, "lowest_plasma_frequency_eV": 1.38, "highest_plasma_frequency_eV": 2.14, "resistivity_times_mean_free_path_along_best_axis_1e-16_ohm_m2": 24.8, "resistivity_times_mean_free_path_along_worst_axis_1e-16_ohm_m2": 46.7}, "ground_state": {"method": "r²SCAN", "program": "dft", "energy_above_hull_meV_per_atom": 45, "magnetic_order": "none"}, "notes_on_the_results": {"notes": ["The plasma frequency is 2.14 eV in the ab plane and 1.38 along c, with a root mean square of 1.92. On their own k-mesh, these sums have 0.94 states per eV and atom at the Fermi level.", "The resistivity times λ is 24.8 × 10⁻¹⁶ Ω m² in the ab plane and 46.7 along c, with a harmonic mean of 29.4."]}, "run_times": {"this_property": ["r²SCAN single point with band energies, 7 runs (18 atoms, 90 k-points): from 7 s (bands at 27 k-points) to 43 s (bands at 320 k-points) on 16 vCPUs (AMD EPYC), summing to 3.4 min.", "BoltzTraP2, band interpolation and Boltzmann transport, 4 runs (18 atoms): from 2 s (13 bands, 27 irreducible k-points) to 3 s (14 bands, 324 irreducible k-points) on 4 vCPUs (Intel Xeon), summing to 10 s.", "Together these used 55 vCPU-minutes."]}}